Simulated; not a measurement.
{"material": "amorphous Ta₆₂Al₂₇Ba₁₁ oxide", "nominal_atomic_percent": {"Al": 8.81, "Ba": 3.59, "O": 67.37, "Ta": 20.23}, "how_its_cells_were_made": "The learned potential PET-MAD-S 1.6 cooled 6 melts of about 103 atoms (starting temperature 4000 to 4400 K) at 88 to 96 K/ps, with its pressure corrected to DFT's, to 45% of their starting temperature, and then to 300 K in a few ps. VASP, in r²SCAN+rVV10 without spin, then relaxed each glass's atoms and volume at 0 K. Springs kept the hot anions from pairing. So fast a quench leaves more disorder than a real glass has, and the composition may really crystallise or unmix.", "cell": "Number 4 of 6. One cell's values scatter about the glass's.", "atoms_in_the_cell": {"Al": 9, "Ba": 4, "O": 70, "Ta": 21}, "structure": {"method": "A learned potential's quench, last relaxed in r²SCAN+rVV10 by our DFT code.", "cubic_cell_side_angstrom": 11.289, "positions_angstrom": {"Al": [[8.24, 9.54, 9.46], [10.43, 3.06, 7.99], [1.7, 10.83, 3.11], [10.71, 4.98, 2.07], [8.89, 10.94, 0.46], [10.13, 11.07, 7.4], [3.9, 9.19, 1.14], [8.65, 2.28, 6.18], [2.28, 7.16, 5.99]], "Ba": [[7.43, 9.56, 4.88], [8.94, 7.65, 1.65], [1.34, 1.73, 11.09], [8.58, 5.6, 5.23]], "O": [[0.06, 6.59, 2.33], [3.6, 6.82, 7.34], [7.66, 5.78, 11.15], [1.13, 5.75, 6.57], [9.09, 9.26, 11.11], [6.01, 0.0, 6.24], [3.7, 2.64, 2.88], [10.42, 7.39, 6.74], [5.51, 4.24, 0.69], [1.3, 9.98, 9.53], [5.99, 0.3, 3.66], [5.49, 4.86, 8.9], [9.41, 2.03, 2.65], [0.64, 2.15, 4.83], [8.91, 5.14, 2.46], [6.54, 2.15, 9.81], [5.0, 0.09, 9.1], [0.51, 9.66, 3.73], [9.93, 3.63, 6.3], [8.33, 11.0, 2.13], [4.7, 2.3, 5.17], [1.53, 8.68, 6.8], [4.97, 4.89, 5.69], [1.83, 6.65, 9.16], [0.55, 11.16, 7.03], [9.77, 10.08, 5.97], [0.78, 2.99, 7.42], [2.49, 3.59, 9.52], [0.32, 8.7, 0.88], [0.89, 0.91, 2.39], [10.35, 5.28, 0.25], [4.6, 2.49, 7.82], [6.52, 6.33, 2.24], [5.41, 8.64, 6.53], [1.13, 7.48, 4.57], [8.18, 1.34, 4.78], [6.23, 7.08, 4.64], [6.41, 1.32, 1.26], [4.83, 10.43, 0.34], [4.48, 5.06, 3.1], [3.75, 7.18, 4.9], [10.58, 11.24, 0.02], [2.04, 4.61, 4.21], [3.3, 8.15, 11.12], [3.65, 9.25, 8.52], [2.9, 7.12, 2.42], [7.52, 11.01, 10.6], [3.04, 0.03, 4.08], [8.01, 4.52, 8.98], [7.97, 7.77, 9.32], [10.54, 5.02, 8.62], [10.86, 4.27, 3.93], [9.54, 7.98, 4.27], [7.1, 9.92, 8.18], [2.33, 0.93, 8.64], [2.44, 9.67, 2.01], [6.75, 3.17, 2.77], [5.32, 7.22, 9.61], [4.2, 1.78, 0.12], [0.37, 3.49, 1.66], [7.27, 3.11, 6.78], [8.33, 3.35, 0.46], [9.8, 10.18, 8.86], [6.91, 6.39, 7.27], [5.06, 8.57, 2.32], [3.58, 10.97, 6.62], [10.3, 2.77, 9.75], [10.8, 7.8, 9.53], [9.54, 1.44, 7.45], [2.69, 3.49, 6.17]], "Ta": [[11.19, 2.37, 3.08], [10.88, 8.65, 5.32], [4.59, 0.52, 4.97], [5.25, 6.68, 6.35], [3.79, 3.92, 4.48], [1.29, 7.95, 2.62], [3.48, 7.58, 9.38], [9.31, 4.22, 10.45], [2.7, 2.68, 8.03], [6.22, 3.25, 8.36], [0.14, 6.58, 8.24], [5.72, 0.51, 10.77], [11.07, 9.46, 10.55], [7.61, 1.3, 2.96], [5.0, 2.69, 1.54], [0.78, 3.95, 5.59], [6.96, 6.24, 9.3], [2.05, 10.43, 7.75], [7.26, 4.74, 1.51], [5.36, 10.19, 7.64], [4.84, 6.94, 3.23]]}}, "density": {"method": "The volume that VASP's r²SCAN+rVV10 gave after the learned potential's quench.", "known_error": "It was 4% from the measured density (root mean square) in 45 oxide glasses and dense films.", "g_per_cm3": 6.59}, "thermal_conductivity": {"method": "Calculated by the harmonic theory of Allen and Feldman, in r²SCAN+rVV10 without spin, by our plane-wave PAW DFT code. That relaxed the cell's atoms again at its volume, to 0.003 eV/Å, and found its force constants by perturbation theory, at 500 eV and Γ. They were interpolated to 4×4×4 wavevectors, with the long-ranged forces of the Born charges. A mode's diffusivity sums its couplings to the others by the heat flux, and we gave that sum's delta function a Gaussian's standard deviation of 1.1 meV, which is four spacings of the lower half of the modes. The modes have Bose–Einstein statistics, and the structure is frozen at every temperature. Anharmonicity, the long free paths of sound waves, any electrons' heat and a film's interfaces are left out.", "known_error": "It usually reads low, and it failed its check on films. For about 55 bulk oxide glasses at room temperature, it gave a median 0.8 of the measured value, and 0.65 to 1.1 for eight in ten. About a quarter of those were measured as diffusivities, which we multiplied by our own heat capacities. For 19 oxide and nitride films the median was 0.8 too, but that range was 0.5 to 1.6, and it predicted the changes between one laboratory's films no better than assuming none. In–Zn and In–Ga–Zn oxides read 0.45 to 0.75, and no oxide of Hf or Zr could be checked. Other temperatures are nearly unchecked, and the cold values can be much lower still, as Si₃N₄'s was at 100 K.", "at_300_k_w_per_m_k": 0.658, "along_x_y_and_z_at_300_k_w_per_m_k": [0.642, 0.605, 0.728], "by_temperature_w_per_m_k": {"100 K": 0.339, "150 K": 0.459, "200 K": 0.546, "250 K": 0.611, "300 K": 0.658, "400 K": 0.721, "500 K": 0.758, "600 K": 0.781}}, "dielectric_response": {"method": "Perturbation theory in r²SCAN+rVV10 by our DFT code, on a shifted 2×2×2 mesh, with the ions' part from the harmonic modes at Γ. One soft mode can dominate that part in a cell.", "known_error": "These weren't themselves checked against measurements. In 356 oxide cells both constants were a median 2% above those of a method in VASP, whose static constant erred by about 25% against measured oxides. That one was 1.6 to 1.8 times too high for five of nine films with much La or Zr, and only 0.4 to 0.6 of the four highest measured constants, those of Nb₂O₅, SrTa₂O₆, LaLuO₃ and a bismuth borate.", "electronic_dielectric_constant": 3.77, "static_dielectric_constant": 14.6, "mean_born_charges_e": {"Al": 3.18, "Ba": 2.84, "O": -2.27, "Ta": 5.67}}, "run_times": ["r²SCAN+rVV10 relaxation, perturbation theory with a field and Allen–Feldman sums in our DFT code (104 atoms): 743 s on 16 vCPUs (AMD EPYC)."]}